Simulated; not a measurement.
{"formula": "Fe2VS3", "space_group": "P2_1/m", "property": "band gap", "method": {"name": "HSE06, without phonons or spin–orbit coupling", "program": "dft", "known_error": "In our tests on 44 magnetic insulators of 3d metals, HSE06 missed the measured gap, mostly an edge of absorption, by 0.7 eV on average, and was usually too wide."}, "notes": ["Whether the gap is direct is judged in the zone of the magnetic cell, which is twice as large as the crystal's primitive cell and folds its bands.", "HSE06 can open a false gap in a magnetic chalcogenide, pnictide or intermetallic compound of V, Cr, Fe, Co or Ni that is really a metal, or make a real gap far too wide: in one of our tests three times the measured one.", "The remaining notes are on the crystal's structure and ground state.", "r²SCAN's large moments can open a gap in a chalcogenide or pnictide of Fe, Co or Ni that is really a metal, as FeSe is, though a real gap may also be over twice as wide.", "r²SCAN+rVV10 can choose the wrong magnetic order, or give one to a crystal that really has none.", "r²SCAN puts the magnetic metals Cr, Fe and Co too low in energy beside many of their compounds, so this crystal's energy above the hull may be too high."], "caution": "Some of these results are doubtful; see the notes after them.", "structure": {"cell": {"a": 6.791, "b": 3.439, "c": 9.193, "beta": 97.53}, "sites": [["Fe", "2e", 0.063, 0.25, 0.4284], ["Fe", "2e", 0.6236, 0.25, 0.0847], ["V", "2e", 0.2306, 0.25, 0.7107], ["S", "2e", 0.5599, 0.25, 0.8334], ["S", "2e", 0.7172, 0.25, 0.4771], ["S", "2e", 0.9455, 0.25, 0.1781]], "relaxed_in": "r²SCAN+rVV10", "starting_structure": "a guess, made by putting other elements into a known structure and scaling its cell"}, "values": {"band_gap_eV": 0.89, "gap_type": "direct", "least_direct_gap_eV": 0.89}, "ground_state": {"method": "r²SCAN+rVV10", "program": "dft", "energy_above_hull_meV_per_atom": 78, "band_gap_eV": 0.35, "magnetic_order": "antiferromagnetic"}, "notes_on_the_results": {"notes": ["HSE06's state is the lower of two that were found with the d or f orbitals filled differently, by 3 meV per atom."]}, "run_times": {"this_property": ["HSE06 single point with band energies, 2 runs (24 atoms, 18 k-points, bands at 10 k-points, spin-polarised): 80 s to 2.5 min each on 16 vCPUs (AMD EPYC).", "PBEsol+U single point (24 atoms, 10 k-points, spin-polarised): 2.8 min on 4 vCPUs (AMD EPYC).", "PBEsol+U search for the lowest filling of the orbitals (24 atoms, 10 k-points, spin-polarised, light settings): 4.5 min on 4 vCPUs (AMD EPYC).", "PBEsol+U single point (24 atoms, 10 k-points, spin-polarised): 18 s on 4 vCPUs (AMD EPYC).", "Together these used 92 vCPU-minutes."]}}